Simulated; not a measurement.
{"formula": "Mn2GaCr3S8", "space_group": "R-3m", "property": "lattice thermal conductivity", "of": {"temperature_K": 600}, "method": {"name": "the phonons' Boltzmann equation with three-phonon, four-phonon and isotope scattering but none by spins, and wave-like tunnelling between branches, on forces from r²SCAN", "program": "The DFT code, phono3py 4.13 and FourPhonon 1.3, with our own scripts for the force constants", "known_error": "In our test of r²SCAN near 300 K on 44 crystals that are bonded in three dimensions, it lay typically 13% above single crystals' measured values and 50% above polycrystals', and one in ten was off by a factor of 2. None of those was a metal or a magnet, or held hydrogen."}, "notes": ["The crystal is taken as perfectly ordered, and any mixing of its elements on one kind of site, as in a solid solution, would usually lower the conductivity, and greatly if their masses differ widely.", "The conductivity is a mean over directions, for the perfect lattice as it is at 0 K, whether or not that survives to this temperature.", "The force constants were fitted to the forces in 46 randomly displaced supercells, with Born charges found by perturbation theory with PBEsol+U, on the crystal as relaxed in that, with a U of 2.8 eV on Cr and 3.9 eV on Mn.", "The forces are those of the antiferromagnetic state that was calculated, at 0 K. Heat that the spins carry is left out, and so is their scattering of phonons. That scattering would lower the lattice's part, above all where the spins are disordered. In our test at 300 K, MnF₂, MnO and MnTe, and NiO and Fe₂O₃ with a U, came out at 0.7 to 1.4 times their measured conductivities, but Cr₂O₃ at 3.4 times.", "The strongest bonds set the cubic forces' share, which says little of a loosely held atom.", "The carriers' medians are weighted by the heat that each mode carries, and that of the free path needn't be the product of the other two. These medians follow whichever modes still carry the heat, so more scattering can raise them.", "Branches are counted from the lowest at each wavevector.", "The phonons' mesh has 729 wavevectors, and a listed mode's share of the heat is that of all its equivalent wavevectors together. The modes nearest Γ also stand for the longer waves that the mesh misses, so their shares, and those of the lowest frequencies, depend on the mesh.", "Tunnelling between branches is in the conductivity, and is left out of the shares of the heat and of the medians.", "An element's sites are numbered in the order in which the structure lists them.", "The heat capacity and the diffusivity too are the vibrations' alone.", "Wavevectors q are in the reciprocal axes of the conventional cell.", "The remaining notes are on the crystal's structure and ground state.", "r²SCAN can choose the wrong magnetic order, or give one to a crystal that really has none."], "caution": "The crystal's structure or ground state is in some doubt; see the notes after the results.", "values": {"conductivity_W_per_m_K": 5.2, "conductivity_by_axis_W_per_m_K": {"a": 5.3, "b": 5.3, "c": 4.9}, "isotopically_pure_conductivity_W_per_m_K": 5.2, "conductivity_in_100_nm_grains_W_per_m_K": 3.1, "conductivity_by_axis_within_one_100_nm_grain_W_per_m_K": {"a": 3.2, "b": 3.2, "c": 3.0}, "frequency_below_which_heat_is_carried_in_100_nm_grains_cm-1": {"50%": 70, "90%": 186}, "percent_of_heat_by_the_lowest_three_branches_in_100_nm_grains": 73, "lattice_thermal_diffusivity_mm2_per_s": 2.4, "isochoric_heat_capacity_MJ_per_m3_K": 2.16, "heat_carriers": {"median_free_path_nm": 61, "median_speed_km_per_s": 3.2, "median_lifetime_ps": 16, "percent_of_heat_capacity_that_carries_half_the_heat": 0.52}, "frequency_below_which_heat_is_carried_cm-1": {"50%": 53, "90%": 152}, "percent_of_heat_by_frequency_cm-1": {"0 to 25": 11, "25 to 50": 36, "50 to 75": 26, "75 to 100": 11, "100 to 125": 3, "125 to 150": 2, "150 to 175": 3, "175 to 200": 2, "200 to 225": 2, "over 225": 3}, "percent_of_heat_by_branch": {"1": 22, "2": 35, "3": 28, "4": 1, "5": 2, "6": 1, "7 to 42": 13}, "modes_that_carry_the_most_heat": [{"branch": 3, "at": "q = (1/9, 0, 0)", "equivalent_wavevectors": 6, "frequency_cm-1": 37, "speed_km_per_s": 6.1, "lifetime_ps": 51, "percent_of_heat": 8.6}, {"branch": 2, "at": "q = (1/9, 0, 0)", "equivalent_wavevectors": 6, "frequency_cm-1": 19, "speed_km_per_s": 3.2, "lifetime_ps": 110, "percent_of_heat": 5.4}, {"branch": 2, "at": "q = (1/9, 0, 1/3)", "equivalent_wavevectors": 6, "frequency_cm-1": 30, "speed_km_per_s": 3.5, "lifetime_ps": 64, "percent_of_heat": 3.3}, {"branch": 1, "at": "q = (0, 1/9, 1/3)", "equivalent_wavevectors": 6, "frequency_cm-1": 30, "speed_km_per_s": 3.5, "lifetime_ps": 62, "percent_of_heat": 3.2}, {"branch": 3, "at": "q = (1/9, 0, 1/3)", "equivalent_wavevectors": 6, "frequency_cm-1": 53, "speed_km_per_s": 5.9, "lifetime_ps": 20, "percent_of_heat": 2.9}, {"branch": 1, "at": "q = (1/9, 0, 0)", "equivalent_wavevectors": 6, "frequency_cm-1": 18, "speed_km_per_s": 3.0, "lifetime_ps": 66, "percent_of_heat": 2.8}, {"branch": 3, "at": "q = (0, 0, 1/3)", "equivalent_wavevectors": 2, "frequency_cm-1": 40, "speed_km_per_s": 6.3, "lifetime_ps": 37, "percent_of_heat": 2.7}, {"branch": 2, "at": "q = (0, 1/9, 1/3)", "equivalent_wavevectors": 6, "frequency_cm-1": 30, "speed_km_per_s": 3.3, "lifetime_ps": 50, "percent_of_heat": 2.3}], "heat_capacity_weighted_anharmonic_linewidth_percent_of_frequency": 2.1, "cubic_forces_at_classical_thermal_displacements_percent_of_harmonic": 24, "four_phonon_percent_of_heat_carrying_phonons_scattering": 9, "tunnelling_percent_of_conductivity": 6}, "structure": {"cell": {"a": 7.166, "c": 17.578}, "sites": [["Mn", "6c", 0, 0, 0.3752], ["Ga", "3a", 0, 0, 0], ["Cr", "9d", 0.5, 0, 0.5], ["S", "6c", 0, 0, 0.2384], ["S", "18h", 0.1532, 0.8468, 0.088]], "relaxed_in": "r²SCAN", "starting_structure": "a calculated one from the Materials Project"}, "ground_state": {"method": "r²SCAN", "program": "dft", "energy_above_hull_meV_per_atom": 22, "magnetic_order": "antiferromagnetic"}, "notes_on_the_results": {"notes": ["The conductivity would be 10% higher without four-phonon scattering, and unchanged in the relaxation-time approximation.", "Our own correction for the longest sound waves, which phono3py's mesh samples poorly, gives 14% of the conductivity.", "The grains' walls are taken to scatter every phonon. The conductivity in grains includes 0.33 W/(m K) of tunnelling, which was calculated again with the walls' scattering added to the modes' widths. The values by axis within one grain include tunnelling.", "Tunnelling isn't calculated again for the mean values without four-phonon scattering and with one isotope of each element, but is held at 0.34 W/(m K).", "By the fitted force constants, the lowest optical mode at Γ is 105 cm⁻¹, moving the atoms mostly perpendicular to c, with 55% of its kinetic energy on Ga, 22% on S (12% on S1 and 11% on S2) and 22% on Cr; and the lowest mode of the waves that double the cell, at q = (0, 0, 3/2), is 64 cm⁻¹, moving the atoms mostly perpendicular to c, with 46% of its kinetic energy on S (30% on S2 and 15% on S1), 38% on Cr and 16% on Mn. A mode can be low because its atoms are heavy, so these shares needn't show which atom is held most loosely.", "A separate calculation of its harmonic spectrum, by frozen waves, found no imaginary mode at its own wavevectors.", "The remaining notes are on the crystal's structure and ground state.", "Without a U, the gap in r²SCAN of a compound with moments on an open d shell can be several times too narrow."]}, "run_times": {"this_property": ["Drawing of randomly displaced supercells: 2 s on 4 vCPUs (Intel Xeon).", "r²SCAN single point, 50 runs (spin-polarised): from 36 s (84 atoms, 6 k-points) to 3.4 min (140 atoms, 2×2×2 k-mesh) on 16 vCPUs (AMD EPYC), summing to 66 min.", "PBEsol+U single point (28 atoms, 25 k-points, spin-polarised): 11 s on 4 vCPUs (AMD EPYC).", "PBEsol+U single point (28 atoms, 108 k-points, spin-polarised): 12 s on 16 vCPUs (AMD EPYC).", "PBEsol+U relaxation (28 atoms, 25 k-points, spin-polarised, 5 steps): 14 s on 16 vCPUs (AMD EPYC).", "PBEsol+U single point with band energies, 2 runs (28 atoms, 108 k-points, spin-polarised): 15 s (bands at 3 k-points) and 28 s (bands at 26 k-points) on 16 vCPUs (AMD EPYC).", "PBEsol+U DFPT permittivity and Born charges with their ground state (28 atoms, 49 k-points, further k-points of its own for the field's response, spin-polarised): 92 s on 16 vCPUs (AMD EPYC).", "phono3py and FourPhonon, phonon Boltzmann transport with three-phonon scattering and randomly sampled four-phonon processes, after a fit of force constants to given forces (14 atoms, 729 three-phonon q-points): 4.5 min on 16 vCPUs (Intel Xeon).", "Together these used 20 vCPU-hours."]}}